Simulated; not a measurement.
{"formula": "ScHf4TaGe4", "space_group": "P4/m", "property": "magnetic ground state among collinear orders", "method": {"name": "r²SCAN", "program": "dft", "known_error": "On metals with no moment on V to Ni or in an f shell in our tests, it told rightly whether a magnet has a net moment or is an antiferromagnet in 4 of 7, gave moments to 7 of 18 that have no magnetic order, and made weak magnets' moments several times too large. Its competing phases and elements may have used any of our builds. Put on one zero, their energies agreed within 0.13 meV per atom in nine of ten, but about one magnetic run in fifty ended in another state."}, "notes": ["The moments are spins alone, and a site's is that within a sphere whose radius is about 0.4 of its atom's shortest bond.", "The values with spin–orbit coupling rest on a further run, with no atom moved and the spins started along c. All the others leave it out.", "The polarisation is averaged over about 0.1 eV."], "caution": "Some of these results are doubtful; see the notes after them.", "structure": {"cell": {"a": 7.02, "c": 3.74}, "sites": [["Sc", "1a", 0, 0, 0], ["Hf", "4k", 0.1803, 0.3387, 0.5], ["Ta", "1c", 0.5, 0.5, 0], ["Ge", "4j", 0.1295, 0.6329, 0]], "relaxed_in": "r²SCAN", "starting_structure": "a calculated one, made by putting other elements into a structure from the Materials Project or the Crystallography Open Database and relaxing it with the learned potential PET-OMat"}, "values": {"magnetic_order": "ferromagnetic", "kind_of_order_is_decided_in_this_method": true, "net_moment_μB_per_formula_unit": 0.73, "magnetisation_T": 0.046, "site_moments_μB": {"Sc": 0.15, "Hf": 0.05}, "spin_polarisation_at_fermi_level_percent": 12, "with_spin_orbit": {"sizes_of_spin_moments_μB": {"Sc": 0.12}, "net_spin_moment_μB_per_formula_unit": 0.56}, "without_it_on_the_same_k_points": {"sizes_of_spin_moments_μB": {"Sc": 0.16}, "net_spin_moment_μB_per_formula_unit": 0.73}, "list_of_orders": [{"order": "parallel spins", "energy_meV_per_magnetic_atom": 0}, {"order": "no moments", "energy_meV_per_magnetic_atom": 13.3}]}, "ground_state": {"method": "r²SCAN", "program": "dft", "energy_above_hull_meV_per_atom": 39}, "notes_on_the_results": {"notes": ["By their coarse meshes of k-points, the list's energies can be several meV off.", "DFT often gives a metal weak moments that the real one lacks, so this one's may not be real.", "This is the lowest state found from nine collinear starts. The list's distances and energies, per Sc, are from rougher runs with fewer k-points, on the structure relaxed from parallel spins. With the full k-points, and relaxed only where that promised a gain, the best other state lies 11.3 meV per Sc higher. Most of the moment lies outside the spheres of the atoms that count as magnetic, so these energies aren't couplings between those atoms' spins."]}}